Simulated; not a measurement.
{"step": "Hf(CH3O)* + H* → Hf* + CH3OH*", "face": "HfN(100)", "about": "Part of a network of reactions for the thermal atomic layer deposition of HfN on itself. The slab was cut from the crystal at rev-vdW-DF2's lattice (a = 4.529 Å), and is 6.9 Å thick, with its lowest 50% of atoms held and Hf and N outermost. In rev-vdW-DF2 it had the lowest surface energy of 6 endings with the film's own formula, of 6 low-index faces that aren't polar, each in its smallest cell. In rev-vdW-DF2's tests of this slab with Cl, CO and an adatom, a finer k-mesh than the energies' moved an energy of adsorption by up to 0.02 eV (1.1%), a wider cell (where the site was the same) by 0.01 eV (0.6%), and more held layers by 0.07 eV (3.0%), where the percentages are of those energies' mean size. Its low work function can bring the program's warning of density in the vacuum, but 7.5 Å more vacuum moved the energies of NH₃, NH₂ and Br by at most 0.001 eV (0.1% of their binding). Vibrations are taken on a rigid slab, so by the reduced mass the stretch of a bond to one of its N, other than H's, can be a quarter or more too low.", "method": "Plane-wave PAW DFT in our DFT code. rev-vdW-DF2 made the structures and vibrations, from starts that learned potentials proposed, and r²SCAN+rVV10, optB88-vdW and RPBE are single points on those structures. optB88-vdW is close kin to rev-vdW-DF2, so their agreement shows little, and RPBE has no dispersion, so it binds large fragments too weakly. A star marks what is adsorbed. Each fragment is alone in its cell on a clean face, where a film that grows is crowded and rough. Energies are electronic, with no zero-point energy unless they say so. The slab is Hf40N40, with its lowest 40 atoms held, in a cell of 1.03 nm² by 25 Å, with a dipole correction. Its k-mesh is 2×2 shifted for structures and 3×3 for energies, which are extrapolated from a Gaussian smearing of 0.2 eV. Each energy had a search for lower electronic states. rev-vdW-DF2's also tested for a magnet, and the other methods have spin only where it found one. Wavenumbers are with the slab held still, so by the reduced mass the stretch of a bond to one of its atoms is too low, by up to about half where that atom is much the lighter. Reactants and products are each at their lowest found, and apart, from runs that aren't among those timed here. Atoms count as bonded within 1.22 times the sum of their covalent radii plus 0.1 Å, and hollows of different stacking aren't told apart.", "search": "The learned potential PET-MAD began 18 scans and 40 guesses with the bonds half made, and refined the lowest, which it also tried at 24 other places. Another learned potential climbed from 32 copies of the lowest tops. DFT tried 3 of the lowest paths, and a lower one may exist. Moves between sites and conformers are taken to be faster than the step. One calculator jumped between all these structures, which is the likely cause of any warning on its trajectory's energy.", "known_errors": ["Against 15 barriers of small molecules on Ru, Rh, Ir and NiAl, derived from measurements (three are those of functionals that match molecular beams, one of them RPBE), the mean absolute error was 0.41 eV (46% of the mean size) in rev-vdW-DF2, 0.50 (55%) in r²SCAN+rVV10, 0.35 (39%) in optB88-vdW and 0.16 (18%) in RPBE. On average rev-vdW-DF2 put the 7 from the gas 0.56 eV (77%) too low, the 5 splittings on the surface 0.29 eV (31%) too low and the 3 recombinations 0.28 eV (22%) too high. In rev-vdW-DF2, 29 differences between them of over 0.2 eV (0.87 on average) were 58% off, and 86% had the right sign. So rev-vdW-DF2 missed our pass mark (0.2 eV and 25%, with differences under 50% off and 85% right in sign). RPBE met it. Trends between faces are barely tested. No measured case had a halogen, a precursor or a large ligand, or was on Mo or a silicide.", "In all 26 whole reactions that were checked against tabulated enthalpies (of metal halides, carbonyls and RuO₄), all four methods put the way from the gaseous precursor to the film too far uphill, by a mean 1.6 to 1.9 eV a molecule (47% to 57% of the mean size). Their spread doesn't show this error, and how it's shared among the steps is unknown.", "A random 162 steps were searched again on PET-MAD alone, about three times as hard and from another seed. In rev-vdW-DF2 its top was over 0.1 eV lower (about 14% of a typical barrier) in 24, and that much higher in 11. Only 10 of the lower ones were converged saddles that lead to the products, and those were at most 0.5 eV lower.", "As a test of the program alone, VASP made r²SCAN+rVV10 single points on the same structures for 1099 steps of smaller fragments without spin. Its barriers differed from our DFT code's by a mean 0.004 eV (0.6% of their mean size), and by at most 0.03."], "outcome": "The top is a saddle that was converged on DFT's forces, with a negative curvature along its mode. DFT relaxations from its two sides gave the structures before and after it. Those could stop at 0.05 eV/Å, so either may be a shelf and no true minimum. It's the highest point of a path of several stages, not all of which DFT followed.", "top_above_the_reactants_eV": {"rev-vdW-DF2": 2.58, "r²SCAN+rVV10": 2.85, "optB88-vdW": 2.71, "RPBE": 2.76, "range": "0.27 eV, 10% of their mean size (0.27 eV without RPBE)"}, "reaction_energy_eV": {"rev-vdW-DF2": 2.2, "r²SCAN+rVV10": 2.49, "optB88-vdW": 2.33, "RPBE": 2.2, "range": "0.29 eV, 13% of their mean size (0.29 eV without RPBE)", "signs": "agree"}, "rates": {"about": "By transition-state theory, at kT/h over the highest in free energy of the top and the two sides, with no tunnelling, diffusion or count of equivalent paths. Where two fragments meet, a constant is per site, and is to be multiplied by both coverages. The adsorbate's atoms vibrate harmonically on a rigid slab, with imaginary modes and those under 50 cm⁻¹ raised to that, which understates the entropy of what is loosely bound.", "°C": [200, 300, 400], "forward": {"rev-vdW-DF2_zero_point_change_to_the_top_eV": -0.04, "rev-vdW-DF2_prefactor_over_the_top_at_300_°C_per_s": "5.1e+12", "log10_rate_constant_per_s": {"rev-vdW-DF2": [-14.4, -9.6, -6.3], "r²SCAN+rVV10": [-17.3, -12.0, -8.3], "optB88-vdW": [-15.8, -10.8, -7.3], "RPBE": [-16.3, -11.2, -7.7], "range": [2.9, 2.4, 2.0], "range_without_RPBE": [2.9, 2.4, 2.0]}}, "backward": {"rev-vdW-DF2_zero_point_change_to_the_top_eV": -0.2, "rev-vdW-DF2_prefactor_over_the_top_at_300_°C_per_s": "1.6e+12", "log10_rate_constant_per_s": {"rev-vdW-DF2": [10.3, 10.7, 10.9], "r²SCAN+rVV10": [10.4, 10.7, 11.0], "optB88-vdW": [10.2, 10.6, 10.9], "RPBE": [8.2, 9.0, 9.5], "range": [2.2, 1.7, 1.5], "range_without_RPBE": [0.2, 0.1, 0.1]}}}, "in_rev-vdW-DF2": {"apart": {"Hf(CH3O)*": "Hf to 4 Hf and 1 N; O to 1 Hf", "H*": "H to 1 Hf", "Hf*": "Hf to 4 Hf and 1 N", "CH3OH*": "O to 1 Hf"}, "along_the_path": {"before": {"eV_against_the_top_on_the_structures_mesh": -2.59, "parting_Hf1–O6_Å": 2.03, "forming_O6–H7_Å": 3.35, "bonded": "Hf to 4 Hf and 1 N; O to 1 Hf; H to 1 Hf"}, "top": {"eV_against_the_top_on_the_structures_mesh": 0.0, "parting_Hf1–O6_Å": 2.3, "forming_O6–H7_Å": 1.21, "bonded": "Hf to 4 Hf and 1 N; O to 1 Hf"}, "after": {"eV_against_the_top_on_the_structures_mesh": -0.19, "parting_Hf1–O6_Å": 2.43, "forming_O6–H7_Å": 1.0, "bonded": "Hf to 4 Hf and 1 N; O to 1 Hf"}}, "at_the_top": {"bonds_to_the_slab_Å": {"Hf1–N(s)": [2.07], "Hf1–Hf(s)": [3.01, 3.02, 3.15, 3.15], "O6–Hf(s)": [2.34]}, "own_bonds_Å": {"C2–H3": 1.1, "C2–H4": 1.1, "C2–H5": 1.1, "Hf1–O6": 2.3, "C2–O6": 1.46, "O6–H7": 1.21}, "bader_charge_e": 0.01, "bader_charges_e": {"Hf1": 0.54, "C2": 0.39, "H3": 0.02, "H4": 0.02, "H5": 0.03, "O6": -1.13, "H7": 0.14}, "work_function_eV": {"clean": 2.87, "with_it": 2.83}, "d_band_centre_of_the_bonded_atoms_when_clean_eV": 1.44, "moment_of_the_cell_μB": 0.59, "largest_move_of_a_slab_atom_Å": 0.12, "wavenumbers_cm-1": "1315i 66 70 95 131 148 153 185 247 307 722 911 1031 1119 1160 1371 1424 1438 2913 2994 3023", "structure_Å": "Hf1 0.00 0.00 2.00; C2 2.44 -1.89 3.06; H3 2.45 -1.57 4.12; H4 1.66 -2.64 2.89; H5 3.43 -2.28 2.78; O6 2.17 -0.73 2.20; H7 3.25 -0.25 1.96; Hf(s) 1.88 -1.10 -0.09; Hf(s) -1.19 -2.10 -0.03; Hf(s) 0.87 2.02 -0.06; Hf(s) -2.21 0.97 -0.02; N(s) -0.15 -0.05 -0.07"}}, "run_times": ["a search for a fragment's poses with the learned potential PET-MAD (86 atoms): 403 s on 16 vCPUs (Intel Xeon).", "a search for a step's saddles with the learned potential PET-MAD (87 atoms): 2,212 s on 16 vCPUs (AMD EPYC).", "rev-vdW-DF2 search for a saddle and its ends in our DFT code, with the learned potential PET-MAD choosing the steps, 2 runs (87 atoms): 3,735 to 19,821 s each on 16 vCPUs (Intel Xeon).", "rev-vdW-DF2 relaxation of a slab in our DFT code (80 atoms): 41 s on 16 vCPUs (AMD EPYC).", "rev-vdW-DF2 single point on a slab in our DFT code, with a search for lower electronic states, 3 runs (80 to 87 atoms): 50 to 867 s each on 16 vCPUs (AMD EPYC, Intel Xeon).", "r²SCAN+rVV10 single point on a slab in our DFT code, with a search for lower electronic states, 2 runs (80 to 87 atoms): 185 to 1,088 s each on 16 vCPUs (AMD EPYC).", "optB88-vdW single point on a slab in our DFT code, with a search for lower electronic states, 2 runs (80 to 87 atoms): 68 to 1,058 s each on 16 vCPUs (AMD EPYC, Intel Xeon).", "RPBE single point on a slab in our DFT code, with a search for lower electronic states, 2 runs (80 to 87 atoms): 60 to 1,421 s each on 16 vCPUs (AMD EPYC, Intel Xeon).", "searches for saddles and their ends with a learned potential, and not DFT (87 atoms): 25 s on one shared H100.", "rev-vdW-DF2 force constants of an adsorbate by finite differences in our DFT code, 2 runs (87 atoms): 818 to 974 s each on 16 vCPUs (AMD EPYC)."]}